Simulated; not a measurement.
{"formula": "Co2Ni9Ga", "space_group": "P4/mmm", "property": "orbital make-up of the electronic states", "method": {"name": "r²SCAN, with Löwdin's projections of the states", "program": "our DFT code", "known_error": "In our tests on 61 crystals, our DFT code and VASP agreed within 0.05 eV on a centre and 1 point on a share nine times in ten, but another choice of orbitals often changes a share by 10 to 60% of itself, and typically moves a centre by 0.1 eV, or by 0.3 for an early metal's d and 0.7 for a metal's p."}, "notes": ["Our DFT code projects the states on free atoms' orbitals, made orthogonal by Löwdin's method, and our own script averages over energy, so counts and shares are approximate.", "A shell's centre is the mean energy of the middle 80% of its filled states, over all its element's atoms, and its marks are the means around their 10% and 90% points. Its count includes its share of the bonds, so a formally empty shell has one too.", "Energies are from the Fermi level, and states are counted down to −12 eV, or −17 for Ga 4s and Ga 4p. A shell may have gaps between its marks, so its centre is a mean and needn't be a level. Weight in a distant band can pull a mark far out, and the centre too.", "Densities of states are of both spins, and are converged to about 5%, except beside narrow peaks and in dips. Those at the Fermi level are averaged over about 0.1 eV, so beside a steep edge they take in its tail.", "The rest of the states lies in shells that aren't named, such as most elements' outer s, or in no orbital, as between the atoms. Most metals' empty p shells aren't projected on, so their neighbours' counts and shares take in part of that weight.", "The remaining notes are on the crystal's structure and ground state.", "r²SCAN puts the magnetic metals Cr, Fe and Co too low in energy beside many of their compounds, so one that has been made can seem unstable, most of all where that element is among its competing phases.", "r²SCAN can give a metal moments that are too large, or that the real one lacks, and can choose the wrong order."], "structure": {"cell": {"a": 3.49, "c": 10.623}, "sites": [["Co", "2g", 0, 0, 0.3332], ["Ni", "1c", 0.5, 0.5, 0], ["Ni", "2e", 0, 0.5, 0.5], ["Ni", "2h", 0.5, 0.5, 0.335], ["Ni", "4i", 0, 0.5, 0.1706], ["Ga", "1a", 0, 0, 0]], "relaxed_in": "r²SCAN", "starting_structure": "a calculated one from the Alexandria database"}, "values": {"filled_shells": {"Co 3d": {"electrons_per_atom": 7.7, "centre_eV": -3.06, "lower_mark_eV": -5.0, "upper_mark_eV": -0.8}, "Ni 3d": {"electrons_per_atom": 8.8, "centre_eV": -2.36, "lower_mark_eV": -4.3, "upper_mark_eV": -0.9}, "Ga 4s": {"electrons_per_atom": 1.3, "centre_eV": -7.71, "lower_mark_eV": -10.2, "upper_mark_eV": -2.6}, "Ga 4p": {"electrons_per_atom": 2.6, "centre_eV": -4.49, "lower_mark_eV": -7.6, "upper_mark_eV": -1.6}}, "states_at_the_fermi_level_per_eV_per_atom": 0.73, "mean_states_per_eV_per_atom_in_ranges_from_the_fermi_level": {"−1.5 to 0 eV": 1.48, "−0.3 to 0 eV": 0.76, "0 to 0.3 eV": 0.97, "0 to 1.5 eV": 0.72}, "shares_at_the_fermi_level_percent": {"Ni 3d": 71, "Co 3d": 18, "Ga 4p": 2, "Ga 4s": 1, "the rest": 8}, "states_at_the_fermi_level_per_eV_per_atom_of_its_element": {"Co 3d": 0.81, "Ni 3d": 0.69, "Ga 4s": 0.055, "Ga 4p": 0.17}}, "ground_state": {"method": "r²SCAN", "program": "our DFT code", "energy_above_hull_meV_per_atom": 18, "magnetic_order": "ferromagnetic"}, "notes_on_the_results": {"notes": ["Within 1.5 eV of the Fermi level the density of states, per eV and atom and averaged over about 0.1 eV, is highest (2.93) at the lower end of that range. Within 1.5 eV of the Fermi level it is lowest (0.32) at +1.45 eV."]}, "run_times": {"this_property": ["Our DFT code, r²SCAN single point with density of states (12 atoms, 400 k-points, 2,527-point k-mesh for the density of states, spin-polarised): 61 s on 16 vCPUs (AMD EPYC)."]}}